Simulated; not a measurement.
{"material": "amorphous Si₅₄K₃₀P₁₆ oxide", "nominal_atomic_percent": {"K": 11.41, "O": 61.98, "P": 6.08, "Si": 20.53}, "how_its_cells_were_made": "The learned potential PET-MAD-S 1.6 cooled 6 melts of about 101 atoms (starting temperature 3800 to 4400 K) at 83 to 96 K/ps, with its pressure corrected to DFT's, to 45% of their starting temperature, and then to 300 K in a few ps. VASP, in r²SCAN+rVV10 without spin, then relaxed each glass's atoms and volume at 0 K. Springs kept the hot anions from pairing. So fast a quench leaves more disorder than a real glass has, and the composition may really crystallise or unmix.", "cell": "Number 2 of 6. One cell's values scatter about the glass's.", "atoms_in_the_cell": {"K": 12, "O": 63, "P": 6, "Si": 21}, "structure": {"method": "A learned potential's quench, last relaxed in r²SCAN+rVV10 by our DFT code.", "cubic_cell_side_angstrom": 11.644, "positions_angstrom": {"K": [[5.93, 9.7, 4.95], [11.41, 7.75, 11.55], [10.97, 5.12, 6.12], [8.75, 6.24, 3.22], [5.28, 1.39, 10.53], [1.81, 11.21, 8.24], [8.08, 2.85, 4.56], [4.64, 2.87, 2.13], [9.78, 4.12, 10.82], [4.46, 5.2, 10.62], [0.03, 3.31, 2.35], [3.44, 1.48, 5.83]], "O": [[8.22, 7.64, 0.79], [7.06, 9.05, 8.98], [1.89, 3.9, 9.42], [0.43, 5.54, 10.61], [10.43, 1.49, 8.03], [3.14, 3.36, 0.1], [6.85, 2.67, 0.62], [8.41, 5.34, 5.54], [5.71, 5.59, 6.14], [8.24, 2.72, 8.99], [1.55, 7.6, 2.17], [9.84, 0.09, 3.56], [4.19, 5.64, 3.31], [3.47, 8.41, 0.54], [7.55, 5.11, 0.35], [6.84, 4.23, 2.63], [4.15, 7.81, 5.89], [11.38, 7.17, 4.16], [11.44, 11.59, 10.67], [6.8, 9.63, 11.55], [2.28, 9.96, 10.57], [4.11, 8.2, 2.98], [11.26, 10.26, 1.9], [10.54, 2.62, 5.73], [6.34, 0.71, 5.48], [3.05, 3.28, 4.02], [0.5, 2.55, 11.38], [9.62, 0.37, 0.83], [1.03, 1.83, 6.99], [5.67, 6.71, 1.42], [6.39, 7.16, 10.66], [2.33, 10.05, 2.29], [2.78, 7.5, 10.06], [9.49, 7.66, 8.62], [11.32, 9.51, 8.65], [7.45, 5.02, 7.99], [9.05, 3.51, 1.65], [11.19, 4.36, 8.53], [3.11, 5.39, 5.7], [1.28, 0.51, 1.17], [3.4, 10.4, 6.07], [2.38, 8.48, 7.67], [8.95, 0.36, 9.85], [11.08, 7.95, 6.65], [4.65, 9.15, 10.11], [6.65, 2.7, 6.95], [10.95, 9.68, 4.72], [8.57, 9.94, 2.01], [9.42, 9.77, 11.2], [7.33, 7.42, 6.94], [3.93, 6.35, 8.01], [1.54, 5.39, 3.61], [11.03, 0.21, 6.05], [1.32, 6.11, 8.33], [0.8, 0.02, 3.74], [5.66, 3.52, 9.33], [5.52, 0.63, 7.93], [6.42, 7.33, 3.88], [1.67, 8.54, 5.21], [11.16, 5.91, 1.89], [2.19, 1.27, 10.34], [8.0, 0.64, 7.37], [9.1, 9.46, 7.23]], "P": [[10.4, 8.73, 7.83], [6.51, 1.1, 6.91], [0.69, 4.95, 9.27], [11.24, 1.7, 6.67], [3.22, 8.85, 10.73], [7.57, 3.73, 1.41]], "Si": [[2.04, 2.94, 10.74], [8.89, 1.33, 8.54], [2.85, 8.53, 2.08], [9.79, 11.02, 2.11], [8.24, 9.24, 0.58], [6.95, 6.59, 0.47], [4.29, 6.25, 6.38], [5.2, 6.9, 3.02], [11.07, 11.28, 4.56], [8.08, 8.34, 7.96], [2.59, 7.11, 8.47], [6.21, 8.73, 10.32], [3.01, 4.84, 4.14], [7.3, 5.78, 6.54], [0.9, 0.94, 11.3], [9.86, 11.36, 10.99], [1.04, 11.0, 2.27], [6.9, 3.55, 8.4], [2.97, 8.92, 6.16], [0.58, 6.46, 2.89], [0.09, 8.36, 5.17]]}}, "density": {"method": "The volume that VASP's r²SCAN+rVV10 gave after the learned potential's quench.", "known_error": "It was 4% from the measured density (root mean square) in 45 oxide glasses and dense films.", "g_per_cm3": 2.37}, "thermal_conductivity": {"method": "Calculated by the harmonic theory of Allen and Feldman, in r²SCAN+rVV10 without spin, by our plane-wave PAW DFT code. That relaxed the cell's atoms again at its volume, to 0.003 eV/Å, and found its force constants by perturbation theory, at 500 eV and Γ. They were interpolated to 4×4×4 wavevectors, with the long-ranged forces of the Born charges. A mode's diffusivity sums its couplings to the others by the heat flux, and we gave that sum's delta function a Gaussian's standard deviation of 1.3 meV, which is four spacings of the lower half of the modes. The modes have Bose–Einstein statistics, and the structure is frozen at every temperature. Anharmonicity, the long free paths of sound waves, any electrons' heat and a film's interfaces are left out.", "known_error": "It usually reads low, and it failed its check on films. For about 55 bulk oxide glasses at room temperature, it gave a median 0.8 of the measured value, and 0.65 to 1.1 for eight in ten. About a quarter of those were measured as diffusivities, which we multiplied by our own heat capacities. For 19 oxide and nitride films the median was 0.8 too, but that range was 0.5 to 1.6, and it predicted the changes between one laboratory's films no better than assuming none. In–Zn and In–Ga–Zn oxides read 0.45 to 0.75, and no oxide of Hf or Zr could be checked. Other temperatures are nearly unchecked, and the cold values can be much lower still, as Si₃N₄'s was at 100 K.", "at_300_k_w_per_m_k": 0.558, "along_x_y_and_z_at_300_k_w_per_m_k": [0.583, 0.485, 0.604], "by_temperature_w_per_m_k": {"100 K": 0.331, "150 K": 0.42, "200 K": 0.481, "250 K": 0.524, "300 K": 0.558, "400 K": 0.605, "500 K": 0.635, "600 K": 0.655}}, "dielectric_response": {"method": "Perturbation theory in r²SCAN+rVV10 by our DFT code, on a shifted 2×2×2 mesh, with the ions' part from the harmonic modes at Γ. One soft mode can dominate that part in a cell.", "known_error": "These weren't themselves checked against measurements. In 356 oxide cells both constants were a median 2% above those of a method in VASP, whose static constant erred by about 25% against measured oxides. That one was 1.6 to 1.8 times too high for five of nine films with much La or Zr, and only 0.4 to 0.6 of the four highest measured constants, those of Nb₂O₅, SrTa₂O₆, LaLuO₃ and a bismuth borate.", "electronic_dielectric_constant": 2.22, "static_dielectric_constant": 5.33, "mean_born_charges_e": {"K": 1.18, "O": -1.55, "P": 3.16, "Si": 3.06}}, "run_times": ["r²SCAN+rVV10 relaxation, perturbation theory with a field and Allen–Feldman sums in our DFT code (102 atoms): 454 s on 16 vCPUs (AMD EPYC)."]}